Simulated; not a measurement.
{"formula": "EuCdB5O10", "space_group": "P2_1/c", "property": "electric field gradients and quadrupole couplings", "method": {"name": "r²SCAN", "program": "dft", "known_error": "In our tests on 74 crystals, none a known magnet or with a U, 83 quadrupole couplings lay typically 10% from the measured ones, but small ones can be far off, and in four salts with nearly degenerate d orbitals Fe's Mössbauer splittings were mostly 1.6 to 3 times too large."}, "notes": ["The gradients are for atoms at rest. Vzz is the tensor's principal value of largest size. A coupling is the size of eQVzz/h, for the isotope's tabulated quadrupole moment Q (Stone, IAEA, INDC(NDS)-0833, 2021). A site's number counts its element's sites in the structure's order.", "Spin–orbit coupling is left out, which can move the gradients at and beside Eu. In our tests it moved some heavy elements' by next to nothing, and Bi's in Bi₂Se₃ by over half.", "The gradients are those of the magnetic state, whose order, uneven filling of the orbitals or slight distortion can give a site a gradient or an asymmetry that the structure's symmetry forbids. Where it makes a site's atoms differ, the largest is given. An NQR line leaves out the hyperfine field of that order, which would split it.", "The remaining notes are on the crystal's structure and ground state.", "r²SCAN puts Eu's filled 4f levels too high, which narrows the gap of a compound of divalent Eu or closes it, and its volume can be 5% too small. It also binds trivalent Eu too weakly, by about 0.6 eV for each Eu atom beyond its usual error, in our test against measurement.", "Beside the open 4f shell of trivalent Ce, Eu or Yb, the gap in r²SCAN usually opens at the 4f levels, and was 4 to 8 times too narrow in our tests on five oxides.", "r²SCAN can choose the wrong magnetic order, or give one to a crystal that really has none."], "caution": "Some of these results are doubtful; see the notes after them.", "structure": {"cell": {"a": 8.64, "b": 7.885, "c": 12.693, "beta": 131.22}, "sites": [["Eu", "4e", 0.0409, 0.1786, 0.2378], ["Cd", "4e", 0.4735, 0.5938, 0.8718], ["B", "4e", 0.0783, 0.6752, 0.5956], ["B", "4e", 0.1446, 0.6066, 0.9903], ["B", "4e", 0.2788, 0.0286, 0.0572], ["B", "4e", 0.3329, 0.5738, 0.2491], ["B", "4e", 0.4683, 0.1767, 0.9051], ["O", "4e", 0.0199, 0.7337, 0.9737], ["O", "4e", 0.1002, 0.1114, 0.9249], ["O", "4e", 0.1237, 0.5623, 0.8783], ["O", "4e", 0.1863, 0.7062, 0.2187], ["O", "4e", 0.2215, 0.535, 0.6376], ["O", "4e", 0.2898, 0.5335, 0.1182], ["O", "4e", 0.3059, 0.0813, 0.7977], ["O", "4e", 0.3329, 0.62, 0.5118], ["O", "4e", 0.4114, 0.1683, 0.4192], ["O", "4e", 0.4574, 0.1384, 0.1467]], "relaxed_in": "r²SCAN", "starting_structure": "a measured one from the Crystallography Open Database"}, "values": {"sites": {"Eu": {"Vzz_1e21_V_per_m2": null}, "Cd": {"Vzz_1e21_V_per_m2": 6.95, "asymmetry": 0.71}, "B1": {"Vzz_1e21_V_per_m2": 0.41, "asymmetry": 0.31, "Vzz_axis": "at 51° to its shortest bond (to O)", "isotope": "11B", "quadrupole_coupling_size_MHz": 0.401, "highest_NQR_line_MHz": 0.203}, "B2": {"Vzz_1e21_V_per_m2": 2.51, "asymmetry": 0.28, "Vzz_axis": "at 88° to its shortest bond (to O)", "isotope": "11B", "quadrupole_coupling_size_MHz": 2.47, "highest_NQR_line_MHz": 1.25}, "B3": {"Vzz_1e21_V_per_m2": -0.39, "asymmetry": 0.71, "Vzz_axis": "at 23° to its shortest bond (to O)", "isotope": "11B", "quadrupole_coupling_size_MHz": 0.382, "highest_NQR_line_MHz": 0.206}, "B4": {"Vzz_1e21_V_per_m2": 0.4, "asymmetry": 0.36, "Vzz_axis": "at 87° to its shortest bond (to O)", "isotope": "11B", "quadrupole_coupling_size_MHz": 0.396, "highest_NQR_line_MHz": 0.202}, "B5": {"Vzz_1e21_V_per_m2": 2.57, "asymmetry": 0.12, "Vzz_axis": "at 89° to its shortest bond (to O)", "isotope": "11B", "quadrupole_coupling_size_MHz": 2.52, "highest_NQR_line_MHz": 1.26}, "O1": {"Vzz_1e21_V_per_m2": 8.6, "asymmetry": 0.35, "isotope": "17O", "quadrupole_coupling_size_MHz": 5.33, "highest_NQR_line_MHz": 1.56}, "O2": {"Vzz_1e21_V_per_m2": 8.19, "asymmetry": 0.68, "isotope": "17O", "quadrupole_coupling_size_MHz": 5.07, "highest_NQR_line_MHz": 1.41}, "O3": {"Vzz_1e21_V_per_m2": 5.14, "asymmetry": 0.69, "isotope": "17O", "quadrupole_coupling_size_MHz": 3.18, "highest_NQR_line_MHz": 0.885}, "O4": {"Vzz_1e21_V_per_m2": 7.91, "asymmetry": 0.56, "isotope": "17O", "quadrupole_coupling_size_MHz": 4.9, "highest_NQR_line_MHz": 1.39}, "O5": {"Vzz_1e21_V_per_m2": 8.11, "asymmetry": 0.97, "isotope": "17O", "quadrupole_coupling_size_MHz": 5.02, "highest_NQR_line_MHz": 1.34}, "O6": {"Vzz_1e21_V_per_m2": 7.61, "asymmetry": 0.73, "isotope": "17O", "quadrupole_coupling_size_MHz": 4.71, "highest_NQR_line_MHz": 1.3}, "O7": {"Vzz_1e21_V_per_m2": 8.06, "asymmetry": 0.4, "isotope": "17O", "quadrupole_coupling_size_MHz": 4.99, "highest_NQR_line_MHz": 1.45}, "O8": {"Vzz_1e21_V_per_m2": 8.09, "asymmetry": 0.57, "isotope": "17O", "quadrupole_coupling_size_MHz": 5.01, "highest_NQR_line_MHz": 1.42}, "O9": {"Vzz_1e21_V_per_m2": -4.94, "asymmetry": 0.89, "isotope": "17O", "quadrupole_coupling_size_MHz": 3.06, "highest_NQR_line_MHz": 0.823}, "O10": {"Vzz_1e21_V_per_m2": -9.53, "asymmetry": 0.89, "isotope": "17O", "quadrupole_coupling_size_MHz": 5.9, "highest_NQR_line_MHz": 1.59}}}, "ground_state": {"method": "r²SCAN", "program": "dft", "energy_above_hull_meV_per_atom": 0, "magnetic_order": "ferromagnetic", "kind_of_order_is_decided_in_this_method": false}, "notes_on_the_results": {"notes": ["In 10²¹ V/m², Vzz comes out as +13.9 (asymmetry 0.87) at Eu. That isn't given as a value, since the f shell isn't half full, and this calculation can't be relied on for which of its orbitals are filled.", "By Löwdin's projections, B1's p orbital along the axis of Vzz holds 0.57 electrons, and the two across it 0.60 each on average; B2's p orbital along the axis of Vzz holds 0.53 electrons, and the two across it 0.63 each on average; B5's p orbital along the axis of Vzz holds 0.52 electrons, and the two across it 0.63 each on average. These counts move charge from anions to cations, so they compare only between sites with like neighbours, and to about 0.03 electron. In our tests an imbalance of under 0.2 electron followed the gradient poorly.", "Where the asymmetry is near 1, Vzz's sign and axis say little.", "The remaining notes are on the crystal's structure and ground state.", "Its Eu has a moment of about 6 μB, which marks it as trivalent, or nearly so. The real trivalent ion has no moment in its ground state, since its orbital moment, which is left out here, cancels its spin. r²SCAN also puts its one empty majority-spin 4f level at or just above the Fermi level, which closes any real gap or makes it far too narrow.", "The magnetic order is undecided, since the lowest states are too close to rank with confidence."]}, "run_times": {"this_property": ["r²SCAN single point with electric field gradients (68 atoms, 64 k-points, spin-polarised): 2.7 min on 16 vCPUs (AMD EPYC).", "r²SCAN single point (68 atoms, 64 k-points, spin-polarised): 4.5 min on 16 vCPUs (AMD EPYC).", "Together these used 1.9 vCPU-hours."]}}